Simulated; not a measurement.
{"title": "On α-PdCl₂(110), one Pd atom takes 1 acac in exchange for the surface's halide", "sort": "ligand exchange", "process": "A model of a step in thermal atomic layer etching. Materials and reagents are varied systematically, so this pair needn't be a known or workable etch.", "surface": "α-PdCl₂(110). The reacting atom is one of the top Pd atoms, chosen for its low coordination. It starts with 4 Cl as neighbours, of which no Cl is terminal.", "notation": "Each energy is that of its equation's right side less the left, so it's negative where energy is released. What isn't in square brackets is a gas. acac is acetylacetonate.", "series": [{"series": "On chlorides, heavier halides and chlorinated surfaces, a metal atom takes 1 acac in exchange for the surface's halide", "what_changes": "the surface", "here": "α-PdCl₂(110)"}, {"series": "On α-PdCl₂(110), one Pd atom takes 1 of an anionic ligand in exchange for the surface's halide", "what_changes": "the ligand", "here": "acac"}, {"series": "On α-PdCl₂(110), one Pd atom takes one acac after another", "what_changes": "their number", "here": 1}], "method": {"slab": "The slab was cut from the crystal, at r²SCAN+rVV10's lattice, as a stoichiometric and nonpolar one whose ending the learned potential PET-MAD chose. Both its sides were relaxed in r²SCAN+rVV10 before its lowest atoms were held. For this record DFT relaxed all but the 20 held atoms of the slab's 72 (Pd₂₄Cl₄₈), in a periodic cell of 13.30 by 13.30 Å at 61° (1.55 nm²) that is 30 Å high.", "dft": "Plane-wave PAW DFT in our DFT code, with a cutoff of 570 eV (around which the plane waves fade out), a 2×2 mesh of k-points shifted from Γ by 0.5 and 0.5 of a step, Gaussian smearing of 0.02 eV and a dipole correction. Each gas is one molecule in a box, at the same cutoff. Structures were converged on r²SCAN+rVV10's own forces, to 0.03 eV/Å unless a doubt says otherwise, by our optimiser, in which a learned potential only chooses the next point. Each energy is then a single point with a search for lower electronic states, magnetic ones included. The values in HSE06-D3(BJ), rev-vdW-DF2 and RPBE are such single points on r²SCAN+rVV10's structures, and not those methods' own minima or saddles. RPBE has no dispersion term, so can put a state that dispersion binds, as it does a large adsorbed molecule, far too high.", "search": "Each changed surface was searched with the potential PET-MAD-S 1.6, learned from r²SCAN without spin, with D3(BJ) added, in 192 to 624 relaxations from random starts, short hot dynamics, ligands placed anew and hops of anions. Only forms in which every ligand is whole and bonded to the reacting atom, and no other metal atom has moved by over 1.6 Å, were counted. Those counts include a deeper search, from new starts and with more moves of anions, for the surface without its Pd atom and 2 Cl. The vacancy was also searched without the limit on moves. More starts were then made from these states' forms and their relatives' (with other ligands, or more or fewer, on this slab or a like one), and most were first relaxed and ranked with a second learned potential. Such a start led DFT to the given form of [the surface with 1 acac on its Pd atom and 1 Cl fewer]. This record's counts and times leave out that ranking, and the starts that weren't kept. Molecules' shapes and spins were searched with the learned potential OrbMol-v2. DFT relaxed the lowest one or few of each, and its own lowest is given. A lower form may exist.", "crystal": "The bulk crystal is PdCl₂ in the space group Pnnm, relaxed in r²SCAN+rVV10, with a 6×2×6 mesh of k-points."}, "known_errors": ["This sort missed our check against the temperatures at which chlorosilanes and TiCl₄ begin to etch fluoride powders, which tests only an order. Over 17 cases, the energy of an atom's whole removal from one flat face in r²SCAN+rVV10 put 28 of 38 like pairs (74%) in the measured order, where the mark was 75% and chance gives 50%. Those cases rest on seven slabs, and no other ligand or sort of surface was tested.", "A search with twice the effort and another seed led DFT to a form of one of the changed surfaces over 0.1 eV lower in 11 of 46 repeated cases (by up to 1.33 eV). Those repeats were made without any deeper search. On halides, slabs with 1.5 to 2.1 times the atoms changed 12 cases' energies by 0.076 eV on average (2.1% of their mean size), and by at most 0.22. VASP, on the same structures and where it found the same total moments, changed 26 cases' energies by 0.035 eV on average (1.3% of their mean size), and by at most 0.18. A finer k-mesh changed 24 cases' energies by 0.007 eV on average (0.2% of their mean size), and by at most 0.08.", "With two or more ligands on the atom, one search alone can miss a far lower form. ", "Molecules and crystals passed our check of the changes between like cases, against measured or tabulated enthalpies, which include the vibrations that these energies lack. r²SCAN+rVV10's mean errors, with their shares of the enthalpies' mean size, were 0.17 eV (5%) for 19 sublimations of halides, 0.10 eV (9%) for 13 gaseous dimers and adducts, 0.31 eV (33%) for 9 gas reactions that each exchange two to four F for Cl (half of it from InF₃ alone) and 0.33 eV (35%) for 4 reactions that form gaseous acetylacetonates. In the first two groups its values mostly lie above the enthalpies. On r²SCAN+rVV10's structures the four shares were 4, 8, 50 and 52% in HSE06-D3(BJ); 11, 10, 39 and 46% in rev-vdW-DF2; 43, 42, 41 and 53% in RPBE; 4, 5, 35 and 24% in ωB97M-V.", "Energies are electronic ones, extrapolated to no smearing, with no zero-point, thermal or entropy terms and no spin–orbit coupling. They hold for this slab and coverage, and the slab's size wasn't varied for this case.", "These are differences between minima. No barrier was calculated, nor any decomposition of the ligands, and each gas is the one written molecule, though some would condense or form larger ones."], "values": [{"quantity": "energy to take up the last ligand from its acid", "definition": "[the starting surface] + Hacac → [the surface with 1 acac on its Pd atom and 1 Cl fewer] + HCl", "eV": {"r²SCAN+rVV10": 0.88, "HSE06-D3(BJ)": 1.05, "rev-vdW-DF2": 0.85, "RPBE": 0.74}, "agreement": "The 3 methods with dispersion agree on the sign, and span 0.20 eV, or 23% of r²SCAN+rVV10's value. RPBE, without dispersion, has the same sign as r²SCAN+rVV10."}, {"quantity": "energy for the atom to leave with its ligands", "definition": "[the surface with 1 acac on its Pd atom and 1 Cl fewer] → [the surface without its Pd atom and 2 Cl] + PdCl(acac)", "eV": {"r²SCAN+rVV10": 3.82, "HSE06-D3(BJ)": 4.07, "rev-vdW-DF2": 3.24, "RPBE": 1.28}, "agreement": "The 3 methods with dispersion agree on the sign, and span 0.83 eV, or 22% of r²SCAN+rVV10's value. RPBE, without dispersion, has the same sign as r²SCAN+rVV10."}, {"quantity": "energy for the atom to leave as its plain halide", "definition": "[the starting surface] → [the surface without its Pd atom and 2 Cl] + PdCl₂", "eV": {"r²SCAN+rVV10": 5.25, "HSE06-D3(BJ)": 5.58, "rev-vdW-DF2": 4.62, "RPBE": 2.37}, "agreement": "The 3 methods with dispersion agree on the sign, and span 0.96 eV, or 18% of r²SCAN+rVV10's value. RPBE, without dispersion, has the same sign as r²SCAN+rVV10."}, {"quantity": "energy of the whole removal from this site", "definition": "[the starting surface] + Hacac → [the surface without its Pd atom and 2 Cl] + PdCl(acac) + HCl", "eV": {"r²SCAN+rVV10": 4.7, "HSE06-D3(BJ)": 5.12, "rev-vdW-DF2": 4.09, "RPBE": 2.03}, "agreement": "The 3 methods with dispersion agree on the sign, and span 1.03 eV, or 22% of r²SCAN+rVV10's value. RPBE, without dispersion, has the same sign as r²SCAN+rVV10."}, {"quantity": "energy of the vacancy's healing", "definition": "[the surface without its Pd atom and 2 Cl] → [the surface without its Pd atom and 2 Cl, with its other metal atoms free to change sites]", "eV": {"r²SCAN+rVV10": -1.26, "HSE06-D3(BJ)": -1.17, "rev-vdW-DF2": -1.23, "RPBE": -1.37}, "agreement": "The 3 methods with dispersion agree on the sign, and span 0.09 eV, or 7% of r²SCAN+rVV10's value. RPBE, without dispersion, has the same sign as r²SCAN+rVV10."}, {"quantity": "energy of the whole removal from the bulk crystal", "definition": "[one Pd atom's share of the bulk crystal] + Hacac → PdCl(acac) + HCl", "eV": {"r²SCAN+rVV10": 2.4, "HSE06-D3(BJ)": 2.57, "rev-vdW-DF2": 2.16, "RPBE": 1.13}, "agreement": "The 3 methods with dispersion agree on the sign, and span 0.41 eV, or 17% of r²SCAN+rVV10's value. RPBE, without dispersion, has the same sign as r²SCAN+rVV10."}], "notes": ["In the search for the surface with 1 acac on its Pd atom and 1 Cl fewer, the learned potential met a form 0.27 eV below the given one, in which a ligand was no longer bonded to the reacting atom, and which DFT didn't calculate. That form was passed over, so the state may be metastable.", "For PdCl₂, a form whose total moment is 2 μB smaller lies only 0.21 eV higher in r²SCAN+rVV10. The other methods didn't calculate it.", "The energies of leaving and removal are to the vacancy at the atom's own site. Adding the energy of healing gives them once its neighbours have moved."], "states": {"about": "All of these are r²SCAN+rVV10's, unless a key names another method. An atom's number is its place in the cell, and a bonded neighbour is any atom within about 1.3 times the sum of the covalent radii. Atoms' moments are Hirshfeld's. A slab's gap and edges are those of the whole thin slab at its k-points, surface states and underside included, so they aren't the material's own. Those points omit Γ, so they can overstate even the slab's gap, and serve only to compare states. Where a molecule has no bound empty level, its LUMO is a state of its box. The dipole is the whole cell's, and is positive where its positive end is on top. Numbers differ from state to state. Positions are those of the reacting atom, its ligands and their bonded neighbours, or of the atoms around a vacancy, with the vacuum along +z.", "each": [{"state": "the starting surface", "formula": "Pd₂₄Cl₄₈", "bonded_neighbours_Å": {"Pd15": "Cl58 2.31, Cl59 2.31, Cl60 2.31, Cl69 2.31"}, "bonds_that_tie_it_to_the_surface_Å": {"Pd15": [2.31, 2.31, 2.31, 2.31]}, "bader_charges_e": {"Pd15": 0.69}, "gap_eV": {"r²SCAN+rVV10": 1.17, "HSE06-D3(BJ)": 2.55}, "band_edges_from_the_vacuum_eV": {"r²SCAN+rVV10": {"highest_filled": -6.67, "lowest_empty": -5.5}, "HSE06-D3(BJ)": {"highest_filled": -7.51, "lowest_empty": -4.96}}, "dipole_e_Å": 0.0, "positions_Å": "Pd15 13.48 4.01 14.07; Cl58 12.97 1.76 14.23; Cl59 11.26 4.66 14.22; Cl60 13.98 6.27 14.00; Cl69 15.70 3.36 14.00"}, {"state": "the surface with 1 acac on its Pd atom and 1 Cl fewer", "formula": "Pd₂₄C₅H₇O₂Cl₄₇", "other_starts_relaxed_by_dft_lie_higher_by_eV": [0.15, 0.17, 0.41, 0.42], "bonded_neighbours_Å": {"Pd15": "O72 1.99, Cl59 2.32, Cl68 2.32, Cl58 2.32"}, "bonds_that_tie_it_to_the_surface_Å": {"Pd15": [2.32, 2.32, 2.32]}, "ligands'_bonds_to_metal_atoms_Å": ["acac: O72–Pd15 1.99, C75–Pd22 2.07"], "rise_from_its_starting_place_Å": 0.05, "bader_charges_e": {"Pd15": 0.81, "O72": -1.1, "O78": -1.18, "sum over the ligands": -0.15}, "gap_eV": {"r²SCAN+rVV10": 1.0, "HSE06-D3(BJ)": 2.44}, "band_edges_from_the_vacuum_eV": {"r²SCAN+rVV10": {"highest_filled": -6.08, "lowest_empty": -5.08}, "HSE06-D3(BJ)": {"highest_filled": -6.98, "lowest_empty": -4.55}}, "dipole_e_Å": 0.37, "positions_Å": "Pd15 13.28 3.87 14.12; Pd22 15.26 0.81 14.66; Cl58 11.10 4.66 14.09; Cl59 13.96 6.07 13.84; Cl68 15.46 3.09 14.26; O72 12.39 2.09 14.22; C73 12.61 1.16 15.04; C74 11.63 0.03 15.01; C75 13.70 1.13 15.99; C76 13.98 2.32 16.86; C77 15.16 2.20 17.78; O78 13.29 3.32 16.83; H79 11.04 0.09 15.93; H80 10.98 0.11 14.14; H81 12.14 -0.94 15.02; H82 13.71 0.21 16.58; H83 16.04 2.58 17.25; H84 15.01 2.82 18.66; H85 15.37 1.17 18.07"}, {"state": "Hacac", "formula": "C₅H₈O₂", "bonded_neighbours_Å": {"H1": "O8 1.03"}, "bader_charges_e": {"H1": 0.65, "O8": -1.2}}, {"state": "HCl", "formula": "HCl", "bonded_neighbours_Å": {"H1": "Cl2 1.28"}, "bader_charges_e": {"H1": 0.29, "Cl2": -0.29}}, {"state": "the surface without its Pd atom and 2 Cl", "formula": "Pd₂₃Cl₄₆", "other_starts_relaxed_by_dft_lie_higher_by_eV": [0.06, 0.14, 0.23, 0.41], "bonded_neighbours_Å": {"Cl57": "Pd16 2.24", "Cl66": "Pd21 2.24", "Pd16": "Cl57 2.24, Cl60 2.31, Cl59 2.38, Cl41 2.42", "Pd21": "Cl66 2.24, Cl65 2.31, Cl62 2.38, Cl40 2.42"}, "gap_eV": {"r²SCAN+rVV10": 0.56, "HSE06-D3(BJ)": 1.68}, "dipole_e_Å": -0.51, "positions_Å": "Pd16 12.09 7.14 13.87; Pd21 15.55 1.28 13.87; Cl57 14.22 6.67 14.40; Cl66 16.16 3.37 14.40"}, {"state": "PdCl(acac)", "formula": "PdC₅H₇O₂Cl", "other_starts_relaxed_by_dft_lie_higher_by_eV": [0.0], "bonded_neighbours_Å": {"Pd1": "O3 1.95, O9 1.98, Cl2 2.23"}, "bader_charges_e": {"Pd1": 0.84, "Cl2": -0.51, "O3": -1.04, "O9": -1.12}, "homo_lumo_gap_eV": {"r²SCAN+rVV10": 1.39, "HSE06-D3(BJ)": 2.7}, "positions_Å": "Pd1 10.91 8.12 6.87; Cl2 13.11 8.43 6.70; O3 10.66 9.28 8.42; C4 9.51 9.46 8.95; C5 9.56 10.39 10.13; C6 8.29 8.91 8.56; C7 8.09 8.03 7.48; C8 6.72 7.52 7.18; O9 9.01 7.61 6.71; H10 9.94 11.36 9.80; H11 10.28 10.00 10.86; H12 8.59 10.51 10.60; H13 7.42 9.18 9.14; H14 6.45 7.79 6.16; H15 5.97 7.91 7.87; H16 6.73 6.43 7.23"}, {"state": "PdCl₂", "formula": "PdCl₂", "other_starts_relaxed_by_dft_lie_higher_by_eV": [0.21], "bonded_neighbours_Å": {"Pd1": "Cl2 2.18, Cl3 2.18"}, "bader_charges_e": {"Pd1": 0.68, "Cl3": -0.34}, "moments_muB": {"molecule": 2.0, "Pd1": 1.11, "Cl2": 0.44, "Cl3": 0.44}}, {"state": "the surface without its Pd atom and 2 Cl, with its other metal atoms free to change sites", "formula": "Pd₂₃Cl₄₆", "other_starts_relaxed_by_dft_lie_higher_by_eV": [0.2], "bonded_neighbours_Å": {"Pd7": "Cl54 2.34, Cl42 2.34, Cl66 2.35, Cl57 2.35", "Cl66": "Pd21 2.31, Pd7 2.35", "Cl57": "Pd16 2.31, Pd7 2.35", "Pd21": "Cl66 2.31, Cl40 2.32, Cl62 2.32, Cl65 2.35", "Pd16": "Cl57 2.31, Cl41 2.32, Cl59 2.32, Cl60 2.35"}, "gap_eV": {"r²SCAN+rVV10": 1.15, "HSE06-D3(BJ)": 2.52}, "dipole_e_Å": -0.06}]}, "run_times": ["r²SCAN+rVV10 relaxation in our DFT code, with the learned potential PET-MAD choosing the steps, 13 runs (69 to 85 atoms): 73 to 366 s each on 16 vCPUs (AMD EPYC, AMD EPYC 9755, Intel Xeon).", "r²SCAN+rVV10 single point in our DFT code, with a search for lower electronic states, 13 runs (69 to 85 atoms): 281 to 1,730 s each on 16 vCPUs (AMD EPYC, AMD EPYC 9755, Intel Xeon).", "search for low forms with the learned potential PET-MAD and D3(BJ), 5 runs (69 to 85 atoms): 975 to 2,567 s each on 16 vCPUs (AMD EPYC, Intel Xeon).", "search for low forms with the learned potential PET-MAD and D3(BJ) (72 atoms): 935 s on 32 vCPUs (AMD EPYC).", "rev-vdW-DF2 single point in our DFT code, with a search for lower electronic states, 4 runs (69 to 85 atoms): 170 to 622 s each on 16 vCPUs (AMD EPYC, AMD EPYC 9755).", "RPBE single point in our DFT code, with a search for lower electronic states, 4 runs (69 to 85 atoms): 154 to 601 s each on 16 vCPUs (AMD EPYC, AMD EPYC 9755).", "HSE06-D3(BJ) single point in our DFT code, with a search for lower electronic states, 2 runs (69 to 72 atoms): 30 to 31 s each on one H200.", "HSE06-D3(BJ) single point in our DFT code, with a search for lower electronic states, 2 runs (69 to 85 atoms): 48 to 82 s each on one H100.", "search for a molecule's low forms with the learned potential OrbMol-v2, 4 runs (2 to 16 atoms): 9 to 126 s each on 8 vCPUs (AMD EPYC, Intel Xeon).", "r²SCAN+rVV10 relaxation of a molecule in our DFT code, with the learned potential OrbMol-v2 choosing the steps, 7 runs (2 to 16 atoms): 13 to 986 s each on 16 vCPUs (AMD EPYC, Intel Xeon).", "r²SCAN+rVV10 single point of a molecule in our DFT code, with a search for lower electronic states, 4 runs (2 to 15 atoms): 37 to 174 s each on 8 vCPUs (AMD EPYC).", "rev-vdW-DF2 single point of a molecule in our DFT code, with a search for lower electronic states, 3 runs (2 to 15 atoms): 21 to 48 s each on 8 vCPUs (AMD EPYC).", "RPBE single point of a molecule in our DFT code, with a search for lower electronic states, 3 runs (2 to 15 atoms): 9 to 41 s each on 8 vCPUs (AMD EPYC).", "HSE06-D3(BJ) single point of a molecule in our DFT code, with a search for lower electronic states, 2 runs (3 to 15 atoms): 13 to 18 s each on one H200.", "ωB97M-V single point of a molecule in our DFT code, with a search for lower electronic states, 2 runs (3 to 15 atoms): 21 to 37 s each on one H200.", "HSE06-D3(BJ) single point of a molecule in our DFT code, with a search for lower electronic states (2 atoms): 17 s on 8 vCPUs (AMD EPYC).", "ωB97M-V single point of a molecule in our DFT code, with a search for lower electronic states (2 atoms): 60 s on 8 vCPUs (AMD EPYC).", "r²SCAN+rVV10 single point of a molecule in our DFT code, with a search for lower electronic states, 2 runs (16 atoms): 139 to 223 s each on 16 vCPUs (AMD EPYC, Intel Xeon).", "rev-vdW-DF2 single point of a molecule in our DFT code, with a search for lower electronic states (16 atoms): 82 s on 16 vCPUs (Intel Xeon).", "RPBE single point of a molecule in our DFT code, with a search for lower electronic states (16 atoms): 46 s on 16 vCPUs (Intel Xeon).", "HSE06-D3(BJ) single point of a molecule in our DFT code, with a search for lower electronic states (16 atoms): 14 s on one H100.", "ωB97M-V single point of a molecule in our DFT code, with a search for lower electronic states (16 atoms): 35 s on one H100.", "r²SCAN+rVV10 single point of the bulk crystal in our DFT code, with a search for lower electronic states (6 atoms): 10 s on 16 vCPUs (AMD EPYC).", "rev-vdW-DF2 single point of the bulk crystal in our DFT code, with a search for lower electronic states (6 atoms): 7 s on 16 vCPUs (AMD EPYC).", "RPBE single point of the bulk crystal in our DFT code, with a search for lower electronic states (6 atoms): 5 s on 16 vCPUs (AMD EPYC).", "HSE06-D3(BJ) single point of the bulk crystal in our DFT code, with a search for lower electronic states (6 atoms): 12 s on one H200."]}